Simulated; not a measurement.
{"formula": "Cs3Tb2DyS6", "space_group": "C2/m", "property": "point defect", "of": {"defect": "V on Dy's site"}, "method": {"name": "HSE06 supercell at one k-point, with the atoms held where r²SCAN+rVV10 left them after a search in PBEsol, and corrected for its size", "program": "VASP 6.6.1, with our DFT code for the band gap and the permittivities, and pydefect 0.10.1 for the correction", "known_error": "Twelve levels of V to Ni in five semiconductors, none an oxide or halide, lay 0.2 eV too near the valence band on average and up to 0.75."}, "notes": ["Charges from +2 to −2 were calculated, in a supercell of 48 atoms whose images lie 11.7 Å apart. There, at one mean-value k-point, away from Γ, VASP relaxed 26 defect structures with PBEsol, and then, with r²SCAN+rVV10, the best at each charge that the defect held. A relaxation stops, often at its first step in the second functional, once it is predicted to gain under 4 meV more in the first or 8 meV in the second, and that gain is counted. One that runs out of steps may have up to 50 meV left. The size correction (after Kumagai and Oba) uses a static permittivity of 8.8 to 13.4 by axis.", "Where V has a partly filled d or f shell, its levels are less sure, since its structures and spins come from semilocal functionals, and a hybrid too can misplace such a shell.", "Only the nearest neighbours are listed, so longer bonds may be left out.", "The remaining notes are on the crystal's structure and ground state.", "Tb and Dy are calculated as trivalent, with their 4f electrons held in the core, so those moments and levels are left out. Their PAW files are pslibrary's, regenerated with an added f projector that was set by agreement with VASP.", "The gap in r²SCAN+rVV10 is usually too narrow, but the 4f levels that are left out, above all Pr's and Tb's, can really lie inside a wide gap, and make the real one narrower still."], "caution": "Some of these results are doubtful; see the notes after them.", "values": {"host_band_gap_eV": 2.99, "stable_charges": [1, 0, -1], "transition_levels": [{"charges": "+1/0", "above_valence_band_eV": 0.52, "below_conduction_band_eV": 2.48}, {"charges": "0/-1", "above_valence_band_eV": 1.87, "below_conduction_band_eV": 1.12}]}, "structure": {"cell": {"a": 7.043, "b": 12.2, "c": 8.36, "beta": 106.31}, "sites": [["Cs", "2a", 0, 0, 0], ["Cs", "4g", 0, 0.3331, 0], ["Tb", "4h", 0, 0.1666, 0.5], ["Dy", "2d", 0, 0.5, 0.5], ["S", "4i", 0.2291, 0, 0.6835], ["S", "8j", 0.2271, 0.334, 0.6833]], "relaxed_in": "r²SCAN+rVV10", "starting_structure": "a calculated one from the Alexandria database"}, "ground_state": {"method": "r²SCAN+rVV10", "program": "our DFT code", "energy_above_hull_meV_per_atom": 3, "magnetic_order_without_4f_moments": "none"}, "notes_on_the_results": {"notes": ["VASP then ran HSE06 on four of the defect's structures and on the perfect cell, with the atoms held. Those are the states that were stable in r²SCAN or might become so, with any other spin that lay lowest in PBEsol but that neither of the two could hold, and the hybrid hasn't tested any other charge. The valence-band top is the perfect cell's highest level, moved by r²SCAN's step from its k-point to the true top, and the gap of 3.0 eV is HSE06's by our DFT code. The 4f electrons of Tb and Dy are held in the core, so any band edge, level or trapping that they would bring is left out.", "As the Fermi level rises through the gap, the defect's charge goes from +1 to 0, then −1. (+1/0) lies 0.52 eV above the valence-band top and 2.48 eV below the conduction-band bottom. (0/−1) lies 1.87 eV above the valence-band top and 1.12 eV below the conduction-band bottom.", "Counting from the valence-band top, the study from r²SCAN+rVV10's energies, in the same gap, has (+2/+1) at 0.32 eV; (+1/0) at 0.87 eV; (0/−1) at 1.97 eV.", "At a charge of +1, with one unpaired electron and 87% of the atoms' spin on one V, it has 6 S at 2.44 to 2.53 Å, where Dy had 6 S at 2.76 Å. At a charge of 0, with two unpaired electrons and 94% of the atoms' spin on one V, it has 6 S at 2.58 Å, where Dy had 6 S at 2.76 Å. At a charge of −1, with three unpaired electrons and 97% of the atoms' spin on one V, it has 6 S at 2.68 Å, where Dy had 6 S at 2.76 Å.", "HSE06 often makes so wide a gap too narrow, by a few tenths of an eV or, in the widest, by over 2 eV, so levels may lie further from one edge or both than is given, and one just inside the true gap may be missed."]}, "run_times": {"this_property": ["Our DFT code, r²SCAN single point, 2 runs (12 atoms): 14 s (30 k-points) and 31 s (108 k-points) on 4 vCPUs (Intel Xeon).", "Our DFT code, r²SCAN single point with band energies, 2 runs (12 atoms, 30 k-points): 10 s (bands at 51 k-points) and 17 s (bands at 77 k-points) on 16 vCPUs (Intel Xeon).", "Our DFT code, r²SCAN single point with band energies, 2 runs (12 atoms): 23 s (4×4×4 k-mesh, bands at 4 k-points) and 28 s (30 k-points, bands at 36 k-points) on 4 vCPUs (Intel Xeon).", "Our DFT code, HSE06 single point with band energies (12 atoms, 30 k-points, bands at 3 k-points): 3.1 min on 16 vCPUs (Intel Xeon).", "Our DFT code, r²SCAN DFPT Γ-point phonons, permittivity and Born charges with their ground state (12 atoms, 48 k-points, 4×4×4 k-mesh for the field's response in a reduced basis, 288-point k-mesh for the sum of the electric susceptibility): 9.8 min on 16 vCPUs (Intel Xeon).", "pydefect, finite-size charge corrections, 29 runs: 1 to 3 s each on 4 vCPUs (AMD EPYC), summing to 49 s.", "Its runs, timed or not, include those on the perfect crystal, and the semilocal search for the defect's structures."]}}